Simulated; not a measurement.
{"formula": "YAg", "space_group": "Pm-3m", "property": "relaxed structure and ground state", "method": {"name": "BEEF-vdW", "program": "VASP 6.6.1", "in_general": "The crystal is relaxed with density functional theory in VASP, a plane-wave PAW code, using BEEF-vdW, a nonlocal van der Waals functional that was trained on molecules, solids and surfaces, with spin. DFT starts from a learned potential's guess (PET-MAD or PET-OMat) where that lies near the starting structure, and from the starting structure too where the guess goes far. A few collinear magnetic orders are tried wherever a moment survives, and the relaxation keeps the starting symmetry unless such an order lowers it. All this is at 0 K, for perfectly ordered crystals, without zero-point energy, spin–orbit coupling or a Hubbard U. VASP gives the energies, forces and stresses, and our own optimiser moves the atoms and the cell, with the stress corrected for the finite cutoff."}, "values": {"volume_Å3_per_atom": 24.64, "density_g_per_cm3": 6.63, "formation_energy_eV_per_atom": -0.325, "band_gap_eV": 0.0, "magnetic_order": "none"}, "structure": {"cell": {"a": 3.666}, "sites": [["Y", "1a", 0, 0, 0], ["Ag", "1b", 0.5, 0.5, 0.5]], "relaxed_in": "BEEF-vdW", "starting_structure": "a measured one from the Crystallography Open Database", "before_relaxation": {"space_group": "Pm-3m", "cell": {"a": 3.61}, "sites": [["Y", "1a", 0, 0, 0], ["Ag", "1b", 0.5, 0.5, 0.5]]}}, "measured": ["Measured at an unlisted temperature: a = 3.610 Å (IMD special report series 10, 303, 1964; COD 1509564). The relaxed volume is 4.7% larger."], "notes_on_the_results": {"notes": ["Relaxed YAg: space group Pm-3m, 2 atoms in the primitive cell, 24.64 Å³ per atom, 6.63 g/cm³", "Neighbours: Y has 8 Ag at 3.18 Å and 6 Y at 3.67 Å. Ag has 8 Y at 3.18 Å and 6 Ag at 3.67 Å.", "Formation energy: −0.325 eV per atom, from hcp Y (space group P6_3/mmc) and fcc Ag (space group Fm-3m).", "Magnetism: no moments. No lower state came from starting with parallel or opposed spins.", "Band gap (BEEF-vdW): none, so it is a metal. The density of states at the Fermi level, averaged over about 0.1 eV, is 0.63 per eV per atom."]}, "run_times": {"this_calculation": ["VASP, BEEF-vdW single point, 6 runs (light settings): from 13 s (2 atoms, 5×5×5 k-mesh, spin-polarised) to 50 s (4 atoms, 432 k-points, spin-polarised) on 16 vCPUs (Intel Xeon), summing to 3.0 min.", "The learned potential PET-OMat, finite-difference Hessian to precondition DFT's relaxation, 2 runs (2 atoms): 7 to 8 s each on 4 vCPUs (AMD EPYC).", "VASP, BEEF-vdW relaxation, 2 runs (2 atoms, 3 steps): 32 s (11×11×11 k-mesh) and 52 s (2,000 k-points) on 16 vCPUs (Intel Xeon).", "VASP, BEEF-vdW single point with band energies (2 atoms, 864 k-points, bands at 91 k-points): 20 s on 16 vCPUs (Intel Xeon).", "Together these used 77 vCPU-minutes."]}}